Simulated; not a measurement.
{"formula": "Ni2InAl", "space_group": "P6_3/mmc", "property": "plasma frequency and Fermi velocity", "method": {"name": "r²SCAN", "program": "The DFT code and BoltzTraP2 26.3.1", "known_error": "In our tests on 28 metals, its plasma frequencies missed the measured ones by 13% in the median and were mostly too high, most of all in the magnets Fe and FeSn, at 1.7 and 2.6 times the measured."}, "notes": ["BoltzTraP2 interpolated the bands from 918 irreducible k-points. The sums over the Fermi surface are at 300 K, without spin–orbit coupling. The plasma frequency is Drude's, unscreened. All electrons are taken to have one mean free path λ, which isn't calculated. Correlations that make electrons heavier are left out."], "structure": {"cell": {"a": 4.058, "c": 7.927}, "sites": [["Ni", "4f", "1/3", "2/3", 0.5821], ["In", "2c", "1/3", "2/3", 0.25], ["Al", "2a", 0, 0, 0]], "relaxed_in": "r²SCAN", "starting_structure": "a calculated one from the Alexandria database"}, "values": {"plasma_frequency_eV": 5.87, "rms_fermi_velocity_1e5_m_per_s": 6.66, "resistivity_times_mean_free_path_1e-16_ohm_m2": 9.71, "lowest_plasma_frequency_eV": 5.16, "highest_plasma_frequency_eV": 6.19, "resistivity_times_mean_free_path_along_best_axis_1e-16_ohm_m2": 9.02, "resistivity_times_mean_free_path_along_worst_axis_1e-16_ohm_m2": 11.5}, "ground_state": {"method": "r²SCAN", "program": "dft", "energy_above_hull_meV_per_atom": 91, "magnetic_order": "none"}, "notes_on_the_results": {"notes": ["The plasma frequency is 6.19 eV in the ab plane and 5.16 along c, with a root mean square of 5.87. On their own k-mesh, these sums have 0.42 states per eV and atom at the Fermi level.", "The resistivity times λ is 9.02 × 10⁻¹⁶ Ω m² in the ab plane and 11.5 along c, with a harmonic mean of 9.71."]}, "run_times": {"this_property": ["r²SCAN single point with band energies, 2 runs (8 atoms, 500 k-points): 17 s (bands at 76 k-points) and 22 s (bands at 150 k-points) on 4 vCPUs (Intel Xeon).", "r²SCAN single point with band energies, 5 runs (8 atoms, 500 k-points): from 8 s (bands at 320 k-points) to 24 s (bands at 918 k-points) on 16 vCPUs (Intel Xeon), summing to 57 s.", "BoltzTraP2, band interpolation and Boltzmann transport, 4 runs (8 atoms, 6 bands): from 10 s (76 irreducible k-points) to 19 s (918 irreducible k-points) on 4 vCPUs (Intel Xeon), summing to 56 s.", "Together these used 22 vCPU-minutes."]}}